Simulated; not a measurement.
{"formula": "Mg2TaVO6", "space_group": "P2_1/m", "property": "magnetic ordering temperature, exchange couplings and magnons", "method": {"name": "r²SCAN+U (U = 1 eV on V) fit to collinear orders' energies, with a classical Monte Carlo", "program": "The DFT code and UppASD 6.0.2", "known_error": "On oxides and fluorides with a U it was mostly too low, and came within a quarter of the measured ordering temperature for 7 of 9 in our first test but only 1 of 11 in a second, where it gave 0.1 to 2 times the measured one, and it was far too high for a ferromagnetic iodide."}, "notes": ["The couplings are from the energies of collinear orders, with the relaxed crystal held. 17 runs were made, in cells of up to 40 atoms. The k-meshes have 27 to 54 points.", "The magnons are from linear spin-wave theory without anisotropy.", "The Curie–Weiss temperature is much rougher than an ordering temperature, and can have the wrong sign where couplings compete.", "A coupling's neighbours are the number of such pairs that an atom of its first site has, on average.", "With the same couplings, quantum spins S would have mean-field and Curie–Weiss temperatures (S + 1)/S times as large as these classical ones.", "With a U the couplings and magnons may still be too strong. Classical spins order too low, which can hide that in the temperature.", "The values leave out spin–orbit coupling.", "The remaining notes are on the crystal's structure and ground state.", "In our tests on oxides, the gap in r²SCAN with a U missed measured ones by 0.5 eV on average, and was about as often too wide as too narrow.", "r²SCAN+U can choose the wrong magnetic order, or give one to a crystal that really has none."], "values": {"neel_temperature_K": 20, "mean_field_temperature_K": 37, "curie_weiss_temperature_K": -24, "model_keeps_the_order": true, "magnon_bandwidth_meV": 11, "fastest_magnon_speed_km_per_s": 5.2, "slowest_magnon_speed_km_per_s": 0.77, "mean_spins_with_what_they_induce_μB": {"V": 2.0}, "chief_couplings": [{"pair": "V–V", "distance_Å": 3.76, "neighbours": 2, "spins": "opposed", "J_meV": -3.19}, {"pair": "V–V", "distance_Å": 5.15, "neighbours": 2, "spins": "opposed", "J_meV": 0.09}, {"pair": "V–V", "distance_Å": 5.35, "neighbours": 2, "spins": "parallel", "J_meV": 0.28}, {"pair": "V–V", "distance_Å": 6.54, "neighbours": 4, "spins": "opposed", "J_meV": 0.02}, {"pair": "V–V", "distance_Å": 7.37, "neighbours": 2, "spins": "opposed", "J_meV": -0.87}, {"pair": "V–V", "distance_Å": 7.51, "neighbours": 2, "spins": "parallel", "J_meV": 0.56}]}, "structure": {"cell": {"a": 5.149, "b": 7.513, "c": 5.349, "beta": 90.84}, "sites": [["Mg", "2e", 0.0046, 0.25, 0.5387], ["Mg", "2e", 0.5189, 0.25, 0.0695], ["Ta", "2a", 0, 0, 0], ["V", "2d", 0.5, 0, 0.5], ["O", "2e", 0.1347, 0.25, 0.9387], ["O", "2e", 0.3778, 0.25, 0.4333], ["O", "4f", 0.1698, 0.5688, 0.6909], ["O", "4f", 0.3188, 0.5684, 0.1815]], "relaxed_in": "r²SCAN+U (U = 1 eV on V)", "starting_structure": "a calculated one from the Alexandria database"}, "ground_state": {"method": "r²SCAN+U", "program": "dft", "energy_above_hull_meV_per_atom": 91, "magnetic_order": "antiferromagnetic"}, "notes_on_the_results": {"notes": ["They are fitted to E = −Σ J e·e over pairs of unit vectors, so a positive J favours parallel spins. There are 7 couplings, out to 7.5 Å, which take in those of longer bonds. Of the couplings, 1 is too small to tell from none, and taken as none. The fit misses the energies by 0.05 meV per spin, where those energies span 8.7 meV per spin.", "All of one atom's couplings add up to: V +9.52 meV. In such a sum each counts as positive where it favours this order. In the model, parallel spins lie 7.8 meV per spin above this order, with the structure held.", "In the model this order is stable against every small turn, so no spiral, canting or other order lies lower."]}, "run_times": {"this_property": ["r²SCAN+U single point, 16 runs (spin-polarised): from 22 s (20 atoms, 54 k-points) to 57 s (40 atoms, 3×3×3 k-mesh) on 16 vCPUs, summing to 10 min.", "r²SCAN+U single point (20 atoms, 54 k-points, spin-polarised): 37 s on 4 vCPUs (Intel Xeon).", "UppASD, classical Heisenberg Monte Carlo temperature scan with the model's ground state and spin waves (4 spins and 28 couplings per cell, supercells of some thousands of spins): 16 s on 16 vCPUs (Intel Xeon).", "Together these used 2.8 vCPU-hours."]}}